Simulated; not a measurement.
{"formula": "Cd(BH4)2", "space_group": "P4_2nm", "property": "band gap", "method": {"name": "HSE06, without phonons or spin–orbit coupling, but for the values that name the coupling", "program": "dft"}, "structure": {"cell": {"a": 6.014, "c": 5.771}, "sites": [["Cd", "2a", 0, 0, 0], ["B", "4c", 0.2291, 0.2291, 0.2683], ["H", "4c", 0.2042, 0.2042, 0.4733], ["H", "4c", 0.3669, 0.3669, 0.2016], ["H", "8d", 0.054, 0.3017, 0.1892]], "relaxed_in": "r²SCAN", "starting_structure": "a calculated one from the Materials Project"}, "values": {"band_gap_eV": 5.16, "gap_type": "direct", "valence_top_at": "Γ", "conduction_bottom_at": "Γ", "least_direct_gap_eV": 5.16, "band_gap_with_spin_orbit_eV": 5.15}, "ground_state": {"method": "r²SCAN", "program": "dft", "energy_above_hull_meV_per_atom": 34, "band_gap_eV": 4.3, "magnetic_order": "none"}, "notes_on_the_results": {"notes": ["The gap with spin–orbit coupling is HSE06's, less the 0.01 eV that the coupling takes from the gap in r²SCAN on this structure."], "on_the_method": {"known_error": "In our tests on crystals other than halides to which it gave 4 to 6 eV, HSE06 missed 14 measured band gaps by 0.4 eV on average, nearly always too narrow, and 28 edges of absorption by as much, either way."}}, "run_times": {"this_property": ["HSE06 single point with band energies (22 atoms, 36 k-points, bands at 4 k-points): 13 s on 16 vCPUs (AMD EPYC).", "r²SCAN+SOC single point with band energies (22 atoms, 48 k-points, with a search for the band edges over many further k-points): 21 s on 16 vCPUs (AMD EPYC).", "Together these used 9.1 vCPU-minutes.", "Of these, the runs added for a study of the band edges with spin–orbit coupling (methods run: r²SCAN+SOC) used 5.6 vCPU-minutes.", "A calculation may also rest on runs that weren't added for it."]}}